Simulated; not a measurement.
{"formula": "C14H12CoN2O10", "space_group": "P-1", "property": "relaxed structure and formation energy", "method": {"name": "r²SCAN+rVV10", "program": "dft", "known_error": "On molecular and organic crystals with hydrogen in our tests, none with a Hubbard U, it put 14 formation energies 0.1 eV per atom below their measured enthalpies, and made volumes 5% too small, on average. Its competing phases and elements may have used any of our builds. Put on one zero, their energies agreed within 0.13 meV per atom in nine of ten, but about one magnetic run in fifty ended in another state."}, "notes": ["The hull is built from a list of measured and predicted phases of these elements, in the same method. Most of those were relaxed by a learned potential and then loosely by DFT, which in a few left the potential's cell as it was.", "In our tests the cohesive energies of 22 transition metals missed by 0.4 eV per atom on average, and a compound carries its elements' errors in proportion.", "The formation energy leaves out zero-point energy, which matters with so much hydrogen.", "The cohesive energy is relative to free atoms, and not to free molecules.", "An organic compound can lie far above the hull and still keep, since its bonds change only over high barriers.", "The groups are judged by their atoms' distances, and leave out bonds to metals.", "A label such as H1 counts that element's sites, in the structure's order.", "The formation energy is relative to N₂ molecules, H₂ molecules, ferromagnetic fcc Co (lower in r²SCAN+rVV10 than its usual form), graphite and O₂ molecules.", "Our list of phases has no other structure of this formula, so none was compared.", "Without a U, the gap in r²SCAN+rVV10 of a compound with moments on an open d shell can be several times too narrow.", "r²SCAN+rVV10 can choose the wrong magnetic order, or give one to a crystal that really has none."], "caution": "Some of these results are doubtful; see the notes after them.", "values": {"formation_energy_eV_per_atom": -0.6, "energy_above_hull_meV_per_atom": 160, "cohesive_energy_eV_per_atom": 5.19, "band_gap_eV": 1.02, "gap_is_direct": false, "least_direct_gap_eV": 1.04, "density_g_per_cm3": 2.0, "volume_Å3_per_atom": 9.09, "magnetic_order": "ferromagnetic", "kind_of_order_is_decided_in_this_method": false, "net_moment_μB_per_formula_unit": 3.0, "covalent_groups_of_non_metals_per_formula_unit": {"C7H4NO4": 2, "H2O": 2}, "dimensions_of_bonding": 0, "is_polar": false, "nearest_neighbours_Å": {"H–O": 0.98, "H–C": 1.08, "C–O": 1.24, "N–C": 1.33, "C–C": 1.38, "Co–O": 2.07}, "neighbours": {"N": "2 C at 1.33 and 1.34 Å (119° apart) and 1 Co at 2.10 Å", "H1, H2 and H6": "1 O at 0.98 to 1.01 Å, facing 1 O at 1.57 to 1.74 Å (O–H···O 155 to 178°)", "H3, H4 and H5": "1 C at 1.08 Å", "Co": "4 O (2 at 2.07 and 2 at 2.10 Å) and 2 N at 2.10 Å [CoO₄N₂ octahedron, angles 79 to 101°]", "C1 and C3": "2 O at 1.24 to 1.31 Å (124 to 126° apart) and 1 C at 1.48 to 1.51 Å", "C2": "1 N at 1.34 Å and 2 C at 1.39 and 1.51 Å", "C4 and C7": "1 H at 1.08 Å and 2 C at 1.38 to 1.39 Å (C–C–C 118 to 119°)", "C5": "1 H at 1.08 Å, 1 N at 1.33 Å and 1 C at 1.40 Å (N–C–C 122°)", "C6": "3 C (1 at 1.39, 1 at 1.40 and 1 at 1.48 Å)", "O1 and O2": "1 C at 1.24 Å", "O3": "1 C at 1.28 Å and 1 Co at 2.07 Å (C–O–Co 117°)", "O4": "1 H at 1.01 Å and 1 C at 1.31 Å", "O5": "2 H at 0.98 and 0.99 Å (113° apart) and 1 Co at 2.10 Å"}, "lowest_mixture_of_other_formulas": [{"formula": "NH4HCO3", "space_group": "Pccn", "share_of_atoms": 0.513, "formation_energy_eV_per_atom": -0.965, "structure_is_from": "the Materials Project"}, {"formula": "C", "share_of_atoms": 0.282}, {"formula": "CoCO3", "space_group": "R-3c", "share_of_atoms": 0.128, "formation_energy_eV_per_atom": -1.426, "structure_is_from": "the Materials Project"}, {"formula": "H2O", "space_group": "R-3", "share_of_atoms": 0.077, "formation_energy_eV_per_atom": -1.067, "structure_is_from": "the Materials Project"}], "energy_above_that_mixture_meV_per_atom": 160}, "measured": ["Measured at an unlisted temperature: a = 5.070 Å, b = 6.618 Å, c = 12.364 Å, α = 94.71°, β = 98.50° and γ = 110.18° (Xu et al., Acta Crystallographica E, 2004; COD 2203673). The relaxed volume is 7.0% smaller. In the measured cell, the relaxed fractional coordinates put every atom but H within 0.17 Å of its measured place, and every H within 0.28 Å. A measured place of H is often rough, above all where it was found with X-rays, which hardly see H and put it too near the atom that it is bonded to.", "Measured: volume 9.77 Å³/atom (293 K, diffraction)."], "structure": {"cell": {"a": 4.929, "b": 6.549, "c": 12.089, "alpha": 93.9, "beta": 96.83, "gamma": 112.8}, "sites": [["N", "2i", 0.2278, 0.1294, 0.1641], ["H", "2i", 0.0672, 0.1138, 0.5859], ["H", "2i", 0.2868, 0.3441, 0.8984], ["H", "2i", 0.28, 0.5733, 0.3358], ["H", "2i", 0.3602, 0.5484, 0.5456], ["H", "2i", 0.4342, 0.9129, 0.1937], ["H", "2i", 0.5408, 0.2781, 0.9691], ["Co", "1a", 0, 0, 0], ["C", "2i", 0.0354, 0.6306, 0.8686], ["C", "2i", 0.1835, 0.3082, 0.2048], ["C", "2i", 0.2546, 0.9076, 0.5931], ["C", "2i", 0.3233, 0.4293, 0.309], ["C", "2i", 0.4039, 0.0582, 0.2285], ["C", "2i", 0.4504, 0.8308, 0.6651], ["C", "2i", 0.4859, 0.6395, 0.6258], ["O", "2i", 0.0993, 0.477, 0.831], ["O", "2i", 0.1476, 0.8178, 0.4956], ["O", "2i", 0.1436, 0.7488, 0.9641], ["O", "2i", 0.2062, 0.0733, 0.6402], ["O", "2i", 0.34, 0.223, 0.9252]], "relaxed_in": "r²SCAN+rVV10", "before_relaxation": {"source": "a measured one from the Crystallography Open Database", "space_group": "P-1", "cell": {"a": 5.07, "b": 6.618, "c": 12.364, "alpha": 94.71, "beta": 98.5, "gamma": 110.18}, "sites": [["N", "2i", 0.2277, 0.1269, 0.1649], ["H", "2i", 0.0973, 0.1034, 0.5947], ["H", "2i", 0.286, 0.311, 0.91], ["H", "2i", 0.2871, 0.5502, 0.3292], ["H", "2i", 0.3874, 0.5602, 0.5614], ["H", "2i", 0.4398, 0.9367, 0.204], ["H", "2i", 0.486, 0.256, 0.962], ["Co", "1a", 0, 0, 0], ["C", "2i", 0.0411, 0.6358, 0.8693], ["C", "2i", 0.1818, 0.3052, 0.2042], ["C", "2i", 0.2529, 0.9055, 0.5939], ["C", "2i", 0.3207, 0.4259, 0.3052], ["C", "2i", 0.4085, 0.061, 0.2297], ["C", "2i", 0.4504, 0.8292, 0.6668], ["C", "2i", 0.4885, 0.6408, 0.6295], ["O", "2i", 0.0986, 0.4807, 0.8324], ["O", "2i", 0.1462, 0.8131, 0.4991], ["O", "2i", 0.1516, 0.7543, 0.9621], ["O", "2i", 0.2077, 0.0708, 0.639], ["O", "2i", 0.3235, 0.219, 0.9357]]}}, "notes_on_the_results": {"notes": ["DFT reaches this structure both by itself and after a learned potential has taken the relaxation's first steps. No distortion of lower symmetry was looked for, except any that an order of spins or orbitals brings, so the crystal may be unstable against one.", "Another state ties with parallel spins, which are shown by convention.", "The lowest orders that were compared lie within 1 meV per magnetic atom of each other, so in this method the crystal would order only below about 10 K, if at all, unless other pairs of spins couple more strongly.", "Its volume ends 7% smaller than in the measured structure from which it began. The calculation leaves out thermal and zero-point expansion.", "The strongest bonds, judged by their lengths, form separate CoC₁₄O₁₀N₂H₁₂ groups, and the shortest contact between those is H–O at 1.57 Å. Between atoms other than H it is O–O at 2.59 Å.", "The magnetic order is undecided, since the lowest states are too close to rank with confidence.", "The band gap is indirect, from the zone-boundary point k = (0, 0.5, 0) to the zone-boundary point k = (0.5, −0.5, 0). Both edges of the gap belong to the minority spin. The least direct gap within one spin lies at the zone-boundary point k = (0.5, −0.5, 0). Here k is in the reciprocal axes of the conventional cell."]}, "run_times": {"relaxation_and_ground_state": ["The learned potential PET-OMat, first guess at the structure, which DFT may not use (39 atoms): 20 s on 4 vCPUs (AMD EPYC).", "r²SCAN+rVV10 single point, 18 runs: from 6 s (39 atoms, 30 k-points, light settings) to 51 s (39 atoms, 144 k-points, spin-polarised) on 16 vCPUs (AMD EPYC), summing to 5.4 min.", "r²SCAN+rVV10 relaxation, 12 runs: from 19 s (39 atoms, 30 k-points, spin-polarised, 2 steps) to 58 s (78 atoms, 72 k-points, spin-polarised, 2 steps) on 16 vCPUs (AMD EPYC), summing to 8.4 min.", "r²SCAN+rVV10 single point with band energies, 2 runs (39 atoms, 144 k-points, spin-polarised): 67 s (bands at 128 k-points) and 67 s (bands at 61 k-points) on 16 vCPUs (AMD EPYC).", "Together these used 4.3 vCPU-hours."]}}